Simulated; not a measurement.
{"formula": "HgGa4As4S", "space_group": "R3m", "property": "surface energy and band edges", "of": {"face": "(0 1 -1 20)", "terminations": ["S, with HgGa4As4 at 0.26 Å beneath it as cut", "HgGa4As4, with S at 0.26 Å beneath it as cut"]}, "method": {"name": "r²SCAN on a slab, with HSE06 for the band edges that are marked so", "program": "dft", "known_error": "We haven't tested such a face's values against measurement."}, "notes": ["The cut breaks 6.1 Ga–As (2.46 Å), 0.9 Ga–S (2.28 Å), 0.9 Hg–As (2.55 Å) and 0.9 Hg–S (2.61 Å) bonds per nm², for the two new faces together.", "The slab's two sides differ, so its energy and stress are their means, and any pair of numbers is in the order of the terminations.", "The slab is bare and stoichiometric. A learned potential (PET-OMat) chose its cut and starting positions, from which r²SCAN relaxed it, with its middle held. A reconstruction may have been missed.", "The values leave out spin–orbit coupling."], "caution": "The crystal's structure or ground state is in some doubt; see the notes after the results.", "values": {"mean_surface_energy_J_per_m2": 0.64, "ionisation_energy_eV": null, "electron_affinity_eV": null, "mean_tensile_surface_stress_averaged_over_directions_N_per_m": 0.5, "outer_atoms_move_out_from_slab_middle_A": [{"S": 0.25}, {"Ga": -0.44, "As": 0.25, "Hg": -0.71}]}, "structure": {"cell": {"a": 4.024, "c": 49.834}, "sites": [["Hg", "3a", 0, 0, 0], ["Ga", "3a", 0, 0, 0.1982], ["Ga", "3a", 0, 0, 0.4004], ["Ga", "3a", 0, 0, 0.5968], ["Ga", "3a", 0, 0, 0.7993], ["As", "3a", 0, 0, 0.0511], ["As", "3a", 0, 0, 0.2475], ["As", "3a", 0, 0, 0.4497], ["As", "3a", 0, 0, 0.8486], ["S", "3a", 0, 0, 0.6426]], "relaxed_in": "r²SCAN", "starting_structure": "a calculated one, made by putting other elements into a structure from the Materials Project or the Crystallography Open Database and relaxing it with the learned potential PET-OMat", "slab": {"atoms": 90, "thickness_A": 18.2, "surface_cell": {"a": 4.02, "b": 28.56, "gamma": 90.0}}}, "ground_state": {"method": "r²SCAN", "program": "dft", "energy_above_hull_meV_per_atom": 13, "magnetic_order": "none"}, "notes_on_the_results": {"notes": ["Once relaxed, the slab seems to have an electric field inside, which tilts its levels from one face to the other. So its levels are unreliable, and aren't given as values.", "The remaining notes are on the crystal's structure and ground state.", "Without spin–orbit coupling, a narrow gap in r²SCAN of a compound of Sb, Te, Hg or Tl can be too wide as well as too narrow."]}, "run_times": {"this_property": ["The learned potential PET-OMat, first guess at the structure, which DFT may not use (10 atoms): 11 s on 4 vCPUs (AMD EPYC).", "The learned potential PET-OMat, screening and relaxations of candidate slabs, 4 runs (at most 128 atoms): from 47 s (1 face) to 8.5 min (14 faces) on 16 vCPUs, summing to 12 min.", "r²SCAN relaxation in a fixed cell, 7 runs (cell with vacuum): from 39 s (20 atoms, 24 k-points, 5 steps) to 5.5 min (90 atoms, 8 k-points, 6 steps) on 16 vCPUs (AMD EPYC), summing to 17 min.", "r²SCAN single point, 28 runs: from 28 s (20 atoms, 68 k-points) to 8.5 min (90 atoms, 28 k-points, cell with vacuum) on 16 vCPUs (AMD EPYC), summing to 72 min.", "r²SCAN single point, 3 runs: from 34 s (10 atoms, 119 k-points) to 50 s (20 atoms, 15 k-points, cell with vacuum) on 4 vCPUs (AMD EPYC), summing to 2.2 min.", "r²SCAN single point (180 atoms, 14 k-points, cell with vacuum): 16 min on 32 vCPUs (Intel Xeon).", "r²SCAN single point with band energies, 2 runs (90 atoms, cell with vacuum): 5.1 min (7 k-points, bands at 15 k-points) and 6.5 min (10 k-points, bands at 17 k-points) on 16 vCPUs (AMD EPYC).", "r²SCAN single point with band energies (10 atoms, 100 k-points, bands at 1 k-point): 16 s on 4 vCPUs (AMD EPYC).", "HSE06 single point (10 atoms, 100 k-points): 29 s on 16 vCPUs (AMD EPYC).", "HSE06 single point, 2 runs (cell with vacuum): 8.7 min (20 atoms, 15 k-points) and 47 min (60 atoms, 3 k-points) on 16 vCPUs (AMD EPYC).", "HSE06 single point (60 atoms, 4 k-points, cell with vacuum): 37 min on 32 vCPUs (AMD EPYC).", "Together these used 74 vCPU-hours.", "These runs were for 7 cuts of its faces together."]}}